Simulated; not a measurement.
{"series": "Thermal ALD on HfN(100) from HfCp2Cl2", "what_changes": "the co-reactant", "about": "These values are gathered from the members' own records, and the series may have further members that aren't given here. A pair of members is compared in the methods that have both. The methods disagree on it if two put it in opposite orders, each by more than any stated margin, and it's otherwise too close to tell if one is within that margin. Signs are counted likewise. A percentage is null where the mean size is within the margin. Agreement between methods doesn't show that they're right.", "quantities": [{"quantity": "the width of the film's window of self-limited growth up to 400 °C, in K (25 for each temperature in it)", "methods_and_checks": ["Our own mean-field simulations of thermal ALD on one face of the film, every 25 °C from 50 to 650 °C, with rate constants from plane-wave DFT: rev-vdW-DF2's structures and vibrations, and each functional's single points. Doses are 10 Pa of the precursor for 2 s and 100 Pa of each co-reactant for 10 s. optB88-vdW is close kin to rev-vdW-DF2, and RPBE has no dispersion, which can give a molecule a false barrier to landing. The model has only the film's own surface and buries free carbon only where a quantity says so, so it can miss the decomposition that ends a real window. It assumes that by-products never return, so that an uphill cycle can run, that a dose of Si or B limits itself, and that just one layer of a compound film can react in a cycle, and mixes freely. It also assumes that H and a co-reactant's own species don't crowd the precursor's, though in DFT's layers they do. Many windows rest on that, so a note gives rev-vdW-DF2's value with shared crowding where it differs. Each cycle has its own list of steps, whose choice can change a carbon-bearing precursor's growth hundreds of times, and decide whether there is any. A full layer can jam, since a step's products need their whole size in it, which can give a false lack of growth. Growth can be very sensitive to those sizes: making one residue 7% smaller cut one cycle's a hundredfold, and giving fragments that differ only in H their own sizes, in place of one, moved some onsets by over 200 K, in several functionals alike. Growth counts as the film's where it's near its composition, the precursor doesn't go on depositing with its residues, and no one foreign solid stays favoured, with over one atom a nm² of its foreign elements on the face, through all the doses (in unlimited growth, the precursor's) of the last cycle, or of most of the last ones where they swing. One usually is after some dose, so a real film may be impure. Growth doesn't count as self-limited where a longer dose of the precursor, or of a co-reactant with Al or Zn, was found to raise the deposit steeply, to several layers. All four functionals put every checked deposition from a halide, a carbonyl or RuO4 too far uphill, by about half of its enthalpy's mean size, so a lack of growth, or etching, may be false even where they agree. This model missed our pass mark against published processes (70% of each outcome right, and temperatures within 50 K, better than guessing their median and 75% in order). So did an earlier version, whose cases guided its changes. It ran at its own doses, on flat faces, and is fitted to no case, but wasn't built blind to any. Growth counted, self-limited or not, at any temperature that the paper tried, unless one foreign solid stayed favoured. The figures are rev-vdW-DF2's. Its new cases are too few for a pass. Of 6 processes that grew the metal, it grew it in 3, but all of those are just old cases with one more dose. In 6 that grew an oxide or a nitride, it grew no metal, but nothing else either. For 7 precursors, its temperatures of decomposition were a mean 219 K from the published ones (42% of the absolute temperature; +162 K with its sign), or 120 K (23%; +40 K) if their carbon can become graphite, against 85 K for guessing their median. Many of the published ones are only upper bounds, and one is disputed. On the old cases, which are no test of the changes, it grew the metal in 19 of the 24 that did (RPBE in 4, and rev-vdW-DF2 in 2 if every adsorbate crowds every other), and wrongly in 3 of the 11 that didn't. It was off by 78 K (16%; +58 K) in 18 lowest reported temperatures of growth, against 47 K for guessing, and by 267 K (50%; +255 K) in 8 of decomposition, or 126 K (24%; +37 K) with graphite, against 86 K. Temperatures outside 50 to 650 °C count as those ends, and without graphite 9 of the 15 precursors didn't decompose below 650 °C. Most of the processes that grew the metal burn the ligands of Ru, Rh or Ir, and none confirms the model's growth from a chloride, or of a silicide or an aluminide. The model also missed our pass mark on published processes for Co, Cu, Ni, Pt, W and four nitrides, with no silicide or aluminide among them. They were listed beforehand, but the model was then changed after runs on closely related cycles, and a few weren't calculated. In rev-vdW-DF2 it grew the metal in 13 of 15 that did (7 if every adsorbate crowds every other, and 4 in RPBE), though two of those were only a Cu precursor's own decomposition. The count stayed at 13 until more of nitrogen's steps were added, which made it 14, but that came after these results had been seen, so the gain is no test. It grew the metal in just 2 of 12 more that had been set aside as poorer tests. It grew a conducting nitride in 2 of 10 that did, and only from 450 °C. Of 28 that gave an oxide, another nitride or nothing, it wrongly grew the conductor in 11 (4 with that crowding), and nothing in 14. With O₂ or O₃ as the only co-reactant, all 12 processes of Co, Cu, Ni and W really gave oxides, but it gave the metal in 7. It was off by a mean 122 K (23% of the absolute temperature; +89 K with its sign) in 11 lowest reported temperatures of growth, most of all on the nitrides, against 79 K for guessing their median. In 11 temperatures of decomposition, many only bounds and none on Cu or Ni, it was off by 264 K (51%; +264 K), or 135 K (26%; +84 K) with graphite, against 66 K. Those figures count as 650 °C the 2 that didn't grow below that, and the 7 that didn't decompose (1 with graphite)."], "members": [{"member": "(CH3)2NNH2", "note": "On a nitride the model has only some of the states through which a real cycle may run, and the metal has to lose its halogens and organic ligands before it joins the film. That can decide the outcome, so a lack of growth may be false. In rev-vdW-DF2 a deposit of another composition grows at 450 to 650 °C, which doesn't count as the film. At 450 °C the solids gain 1.3 N for each Hf. Any metal from the precursor by itself grows at this compound face's rates, though it would soon cover the face, so such growth may be false. The precursor's carbon has no sink in the model's main runs, so any that stays shuts the face, and limits the growth by assumption. A lack of deposition by the precursor alone, or a window's upper end, is therefore no sign that it's stable. In the other limit, if its carbon can also become graphite with no barrier, which may be too easy, the precursor alone first goes on depositing at 525 °C in rev-vdW-DF2. Only bare C atoms and chains become graphite, so any other fragments can jam the face, and delay that by over 100 K. Near or below the simulated amounts of NH2*, DFT's layers rebuild the face or react, so their saturation is unsure, and a real face may go on reacting.", "rev-vdW-DF2": 0.0, "r²SCAN+rVV10": 0.0, "optB88-vdW": 0.0, "RPBE": 0.0}, {"member": "(CH3)3CNH2", "note": "On a nitride the model has only some of the states through which a real cycle may run, and the metal has to lose its halogens and organic ligands before it joins the film. That can decide the outcome, so a lack of growth may be false. In rev-vdW-DF2 a deposit of another composition grows at 650 °C, which doesn't count as the film. At 650 °C the solids gain 0.52 N for each Hf. Any metal from the precursor by itself grows at this compound face's rates, though it would soon cover the face, so such growth may be false. The precursor's carbon has no sink in the model's main runs, so any that stays shuts the face, and limits the growth by assumption. A lack of deposition by the precursor alone, or a window's upper end, is therefore no sign that it's stable. In the other limit, if its carbon can also become graphite with no barrier, which may be too easy, the precursor alone first goes on depositing at 525 °C in rev-vdW-DF2. Only bare C atoms and chains become graphite, so any other fragments can jam the face, and delay that by over 100 K.", "rev-vdW-DF2": 0.0, "r²SCAN+rVV10": 0.0, "optB88-vdW": 0.0, "RPBE": 0.0}, {"member": "H2 and then NH3", "note": "On a nitride the model has only some of the states through which a real cycle may run, and the metal has to lose its halogens and organic ligands before it joins the film. That can decide the outcome, so a lack of growth may be false. In rev-vdW-DF2 a deposit of another composition grows at 475 to 650 °C, which doesn't count as the film. At 475 °C the solids gain 1.3 N for each Hf. Any metal from the precursor by itself grows at this compound face's rates, though it would soon cover the face, so such growth may be false. The precursor's carbon has no sink in the model's main runs, so any that stays shuts the face, and limits the growth by assumption. A lack of deposition by the precursor alone, or a window's upper end, is therefore no sign that it's stable. In the other limit, if its carbon can also become graphite with no barrier, which may be too easy, the precursor alone first goes on depositing at 525 °C in rev-vdW-DF2. Only bare C atoms and chains become graphite, so any other fragments can jam the face, and delay that by over 100 K.", "rev-vdW-DF2": 0.0, "r²SCAN+rVV10": 0.0, "optB88-vdW": 0.0, "RPBE": 0.0}, {"member": "N2H4", "note": "On a nitride the model has only some of the states through which a real cycle may run, and the metal has to lose its halogens and organic ligands before it joins the film. That can decide the outcome, so a lack of growth may be false. In rev-vdW-DF2 a deposit of another composition grows at 425 to 650 °C, which doesn't count as the film. At 425 °C the solids gain 1.3 N for each Hf. Any metal from the precursor by itself grows at this compound face's rates, though it would soon cover the face, so such growth may be false. The precursor's carbon has no sink in the model's main runs, so any that stays shuts the face, and limits the growth by assumption. A lack of deposition by the precursor alone, or a window's upper end, is therefore no sign that it's stable. In the other limit, if its carbon can also become graphite with no barrier, which may be too easy, the precursor alone first goes on depositing at 525 °C in rev-vdW-DF2. Only bare C atoms and chains become graphite, so any other fragments can jam the face, and delay that by over 100 K. Near or below the simulated amounts of NH2*, DFT's layers rebuild the face or react, so their saturation is unsure, and a real face may go on reacting.", "rev-vdW-DF2": 0.0, "r²SCAN+rVV10": 0.0, "optB88-vdW": 0.0, "RPBE": 0.0}, {"member": "NH3", "note": "On a nitride the model has only some of the states through which a real cycle may run, and the metal has to lose its halogens and organic ligands before it joins the film. That can decide the outcome, so a lack of growth may be false. In rev-vdW-DF2 a deposit of another composition grows at 475 to 650 °C, which doesn't count as the film. At 475 °C the solids gain 1.3 N for each Hf. Any metal from the precursor by itself grows at this compound face's rates, though it would soon cover the face, so such growth may be false. The precursor's carbon has no sink in the model's main runs, so any that stays shuts the face, and limits the growth by assumption. A lack of deposition by the precursor alone, or a window's upper end, is therefore no sign that it's stable. In the other limit, if its carbon can also become graphite with no barrier, which may be too easy, the precursor alone first goes on depositing at 525 °C in rev-vdW-DF2. Only bare C atoms and chains become graphite, so any other fragments can jam the face, and delay that by over 100 K. Near or below the simulated amounts of NH2*, DFT's layers rebuild the face or react, so their saturation is unsure, and a real face may go on reacting.", "rev-vdW-DF2": 0.0, "r²SCAN+rVV10": 0.0, "optB88-vdW": 0.0, "RPBE": 0.0}, {"member": "NH3 and then H2", "note": "On a nitride the model has only some of the states through which a real cycle may run, and the metal has to lose its halogens and organic ligands before it joins the film. That can decide the outcome, so a lack of growth may be false. In rev-vdW-DF2 a deposit of another composition grows at 450 to 500 °C, which doesn't count as the film. At 450 °C the solids gain 1.3 N for each Hf. Any metal from the precursor by itself grows at this compound face's rates, though it would soon cover the face, so such growth may be false. The precursor's carbon has no sink in the model's main runs, so any that stays shuts the face, and limits the growth by assumption. A lack of deposition by the precursor alone, or a window's upper end, is therefore no sign that it's stable. In the other limit, if its carbon can also become graphite with no barrier, which may be too easy, the precursor alone first goes on depositing at 525 °C in rev-vdW-DF2. Only bare C atoms and chains become graphite, so any other fragments can jam the face, and delay that by over 100 K.", "rev-vdW-DF2": 0.0, "r²SCAN+rVV10": 0.0, "optB88-vdW": 0.0, "RPBE": 0.0}], "agreement": {"margin": 25.0, "all methods but RPBE": {"on_each_member's_sign": {"agree": 0, "disagree": 0, "too_close_to_tell": 6}, "on_each_pair's_order": {"agree": 0, "disagree": 0, "too_close_to_tell": 15}}, "all methods": {"on_each_member's_sign": {"agree": 0, "disagree": 0, "too_close_to_tell": 6}, "on_each_pair's_order": {"agree": 0, "disagree": 0, "too_close_to_tell": 15}}, "r²SCAN+rVV10 against rev-vdW-DF2": {"on_each_member's_sign": {"agree": 0, "disagree": 0, "too_close_to_tell": 6}, "on_each_pair's_order": {"agree": 0, "disagree": 0, "too_close_to_tell": 15}, "mean_difference": 0.0, "mean_absolute_difference_as_percent_of_the_mean_size": null, "mean_absolute_difference_in_changes_between_members_as_percent_of_their_mean_size": null}, "optB88-vdW against rev-vdW-DF2": {"on_each_member's_sign": {"agree": 0, "disagree": 0, "too_close_to_tell": 6}, "on_each_pair's_order": {"agree": 0, "disagree": 0, "too_close_to_tell": 15}, "mean_difference": 0.0, "mean_absolute_difference_as_percent_of_the_mean_size": null, "mean_absolute_difference_in_changes_between_members_as_percent_of_their_mean_size": null}, "RPBE against rev-vdW-DF2": {"on_each_member's_sign": {"agree": 0, "disagree": 0, "too_close_to_tell": 6}, "on_each_pair's_order": {"agree": 0, "disagree": 0, "too_close_to_tell": 15}, "mean_difference": 0.0, "mean_absolute_difference_as_percent_of_the_mean_size": null, "mean_absolute_difference_in_changes_between_members_as_percent_of_their_mean_size": null}}}]}